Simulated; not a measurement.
{"formula": "Sr2BiAmO6", "space_group": "P2_1/c", "property": "magnetic ordering temperature, exchange couplings and magnons", "method": {"name": "r²SCAN linear response, with a classical Monte Carlo", "program": "The DFT code and UppASD 6.0.2", "known_error": "Our tests had too few crystals with such spins to give its error."}, "notes": ["The spins are turned slightly, with all the electrons free to relax, and the energy is mapped on E = −Σ J e·e over pairs of unit vectors, so a positive J favours parallel spins.", "The response is on a k-mesh of 45 points, with 412 empty bands and a smearing of 0.05 eV.", "The Curie–Weiss temperature is much rougher than an ordering temperature, and can have the wrong sign where couplings compete.", "With the same couplings, quantum spins S would have mean-field and Curie–Weiss temperatures (S + 1)/S times as large as these classical ones.", "The remaining notes are on the crystal's structure and ground state.", "Nearly all the compounds of Am from which the hull is built are copies of like elements' compounds, so a missing competing phase is likelier than usual.", "A partly filled 5f shell has several states in r²SCAN, and a calculation can end in one that is up to 0.1 eV per atom above the lowest, with another gap and another ranking of the magnetic orders. In our tests against measurement, r²SCAN bound trivalent americium too weakly, by about 0.8 eV for each Am atom, and tetravalent by 0.4. So it can make americium divalent where it really isn't.", "The ground state's moments on americium are the spins alone, without the orbital moments that spin–orbit coupling brings. In trivalent americium, the usual kind, the orbital moment cancels the spin, so americium may really have no moment.", "r²SCAN puts the filled 5f levels of americium too high and the empty ones too low, so the real gap may be much wider than r²SCAN's, as it was by 1.5 to 2 eV in our tests of three dioxides.", "With spin–orbit coupling a gap in r²SCAN is usually too narrow, so it needn't be nearer the real one than the gap without.", "r²SCAN can choose the wrong magnetic order, or give one to a crystal that really has none."], "caution": "Some of these results are doubtful; see the notes after them.", "values": {"neel_temperature_K": null}, "structure": {"cell": {"a": 5.972, "b": 6.147, "c": 10.403, "beta": 125}, "sites": [["Sr", "4e", 0.2356, 0.0495, 0.7489], ["Bi", "2a", 0, 0, 0], ["Am", "2d", 0.5, 0, 0.5], ["O", "4e", 0.1593, 0.1935, 0.4478], ["O", "4e", 0.2497, 0.7133, 0.4407], ["O", "4e", 0.366, 0.0428, 0.2604]], "relaxed_in": "r²SCAN", "starting_structure": "a guess, made by putting other elements into another crystal's structure, with its cell estimated from like compounds, by learned potentials and a fit to DFT's volumes"}, "ground_state": {"method": "r²SCAN", "program": "dft", "energy_above_hull_meV_per_atom": 0, "magnetic_order": "antiferromagnetic"}, "notes_on_the_results": {"notes": ["Because of the f moments of Am, none of the figures below is given as a value.", "In this calculation it is an insulator. Its spins are Am 4.15 μB, with what they induce around them. Spin–orbit coupling is left out, and the functional describes the f moments of Am badly, so what follows may be far from the truth.", "The chief couplings in meV, each with the first atom's number of such neighbours and how their spins lie: Am–Am −3.37 (2 at 5.97 Å, opposed), −2.13 (8 at 6.04 Å, half opposed), −1.02 (2 at 6.15 Å, parallel), −2.71 (2 at 8.52 Å, opposed), −4.19 (4 at 8.57 Å, opposed).", "All of one atom's couplings add up to: Am +25.3 meV. In such a sum each counts as positive where it favours this order. The model fades them out between 7 and 14 Å, and each sum is of the faded ones, though the chief couplings are given whole. In the model, parallel spins lie 35 meV per spin above this order, with the structure held.", "In the model this order is stable against every small turn, so no spiral, canting or other order lies lower.", "In a classical Monte Carlo (UppASD) it orders at 75 K, against 98 K in mean field. The order's stiffness depends on distant couplings, which fade out of the model between 7 and 14 Å, so the Monte Carlo's figure is rough. The Curie–Weiss temperature is −176 K for these classical spins.", "Magnons, by UppASD's linear spin-wave theory without anisotropy: their band is 17 meV wide, and long waves travel at 13 km/s in the fastest direction and 7.2 in the slowest. But the long waves depend too much on distant couplings for that to be given as a value.", "In our tests this response put near neighbours' couplings up to about 4 meV too far in favour of the order that it started from. With couplings as weak as these, that can decide whether the order is stable, and raise its temperature and its magnons' energies and speeds.", "The remaining notes are on the crystal's structure and ground state.", "The ground state's band edges weren't searched for again with spin–orbit coupling, so its gap with that may be too wide."]}, "run_times": {"this_property": ["r²SCAN single point (40 atoms, 32 k-points, spin-polarised, light settings): 12 s on 16 vCPUs (AMD EPYC).", "r²SCAN single point with exchange couplings (40 atoms, 45 k-points, spin-polarised): 7.9 min on 16 vCPUs (AMD EPYC).", "UppASD, classical Heisenberg Monte Carlo temperature scan with the model's ground state and spin waves (4 spins and 156 couplings per cell, supercells of some thousands of spins): 22 s on 16 vCPUs (AMD EPYC).", "Together these used 2.3 vCPU-hours."]}}